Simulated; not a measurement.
{"formula": "La8CoIr2", "space_group": "C2/m", "property": "Bader charges", "method": {"name": "r²SCAN, with Bader's analysis of the density", "program": "our DFT code", "known_error": "In our tests on over 100 crystals, our DFT code's and VASP's mean charges of an element differed by 0.01 e in the median, and by about 0.3 e at most, in perchlorates, where our DFT code's match a calculation with all the electrons."}, "notes": ["Sites are numbered by element in the order of the structure's list, and are given only where an element's atoms differ by 0.05 e or more.", "A Bader charge is not an oxidation state: in a salt it's usually smaller, and in an alloy it also counts how the atoms share the space.", "Our own script averages the atoms' charges, and gives any maximum of the density on a bond between two like atoms of a non-metal or metalloid to those atoms.", "Electrons between the atoms, as in an electride, count as an atom's unless the density has a maximum there.", "The values leave out spin–orbit coupling.", "The remaining notes are on the crystal's structure and ground state.", "r²SCAN puts the magnetic metals Cr, Fe and Co too low in energy beside many of their compounds, so one that has been made can seem unstable, most of all where that element is among its competing phases."], "values": {"mean_charges_e": {"La": 0.79, "Co": -1.72, "Ir": -2.29}, "charges_of_unlike_sites_e": {"La1": 0.53, "La2": 0.8, "La3": 0.91}, "mean_basin_volumes_Å3": {"La": 32.8, "Co": 27.5, "Ir": 35.7}}, "structure": {"cell": {"a": 12.509, "b": 8.876, "c": 6.68, "beta": 103.28}, "sites": [["La", "4i", 0.1529, 0, 0.8044], ["La", "4i", 0.4143, 0, 0.2303], ["La", "8j", 0.1312, 0.2042, 0.2872], ["Co", "2a", 0, 0, 0], ["Ir", "4i", 0.3127, 0, 0.5631]], "relaxed_in": "r²SCAN", "starting_structure": "a calculated one from the Alexandria database"}, "ground_state": {"method": "r²SCAN", "program": "our DFT code", "energy_above_hull_meV_per_atom": 55, "magnetic_order": "none"}, "run_times": {"this_property": ["Our DFT code, r²SCAN single point with Bader charges (11 atoms, 288 k-points): 27 s on 16 vCPUs (AMD EPYC)."]}}